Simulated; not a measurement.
{"formula": "KIr2GeP", "space_group": "I4mm", "property": "band gap", "method": {"name": "HSE06, without phonons or spin–orbit coupling, but for the values that name the coupling", "program": "dft", "known_error": "In our tests HSE06 closed several narrow gaps, of up to 0.3 eV, and an optical one of 0.75 eV. A zero can also be false where the real crystal has a lower symmetry."}, "structure": {"cell": {"a": 3.988, "c": 13.467}, "sites": [["K", "2a", 0, 0, 0], ["Ir", "4b", 0, 0.5, 0.2349], ["Ge", "2a", 0, 0, 0.3441], ["P", "2a", 0, 0, 0.6486]], "relaxed_in": "r²SCAN", "starting_structure": "a calculated one from the Open Quantum Materials Database"}, "values": {"band_gap_eV": 0.0, "band_gap_with_spin_orbit_eV": 0.0}, "ground_state": {"method": "r²SCAN", "program": "dft", "energy_above_hull_meV_per_atom": 0, "band_gap_eV": 0.0, "band_gap_with_spin_orbit_eV": 0.0, "magnetic_order": "none"}, "notes_on_the_results": {"notes": ["When HSE06 is made self-consistent with spin–orbit coupling, there is still no gap."]}, "run_times": {"this_property": ["HSE06 single point with band energies (5 atoms, 147 k-points, bands at 3 k-points): 23 s on 16 vCPUs (Intel Xeon).", "r²SCAN+SOC single point with band energies (5 atoms, 243 k-points, with a search for the band edges over many further k-points): 11 s on 16 vCPUs (Intel Xeon).", "HSE06+SOC single point with band energies (5 atoms, 147 k-points, bands at 4 k-points): 65 s on 16 vCPUs (AMD EPYC).", "Together these used 26 vCPU-minutes."]}}